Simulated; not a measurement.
{"formula": "BaCaAg10", "space_group": "Pmmm", "property": "Bader charges", "method": {"name": "r²SCAN, with Bader's analysis of the density", "program": "our DFT code", "known_error": "In our tests on over 100 crystals, our DFT code's and VASP's mean charges of an element differed by 0.01 e in the median, and by about 0.3 e at most, in perchlorates, where our DFT code's match a calculation with all the electrons."}, "notes": ["Sites are numbered by element in the order of the structure's list, and are given only where an element's atoms differ by 0.05 e or more.", "A Bader charge is not an oxidation state: in a salt it's usually smaller, and in an alloy it also counts how the atoms share the space.", "Our own script averages the atoms' charges, and gives any maximum of the density on a bond between two like atoms of a non-metal or metalloid to those atoms.", "Electrons between the atoms, as in an electride, count as an atom's unless the density has a maximum there."], "structure": {"cell": {"a": 4.628, "b": 5.704, "c": 9.862}, "sites": [["Ba", "1a", 0, 0, 0], ["Ca", "1g", 0, 0.5, 0.5], ["Ag", "1d", 0.5, 0, 0.5], ["Ag", "1f", 0.5, 0.5, 0], ["Ag", "2q", 0, 0, 0.3426], ["Ag", "2r", 0, 0.5, 0.1802], ["Ag", "4v", 0.5, 0.2533, 0.2568]], "relaxed_in": "r²SCAN", "starting_structure": "a calculated one from the Alexandria database"}, "values": {"mean_charges_e": {"Ba": 1.3, "Ca": 1.47, "Ag": -0.28}, "charges_of_unlike_sites_e": {"Ag1": -0.24, "Ag2": -0.27, "Ag3": -0.31, "Ag4": -0.32, "Ag5": -0.25}, "mean_basin_volumes_Å3": {"Ba": 26.9, "Ca": 15.7, "Ag": 21.8}}, "ground_state": {"method": "r²SCAN", "program": "our DFT code", "energy_above_hull_meV_per_atom": 2, "magnetic_order": "none"}, "run_times": {"this_property": ["Our DFT code, r²SCAN single point with Bader charges (12 atoms, 336 k-points): 18 s on 16 vCPUs (AMD EPYC)."]}}